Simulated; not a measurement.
{"formula": "Ag3Sb", "space_group": "Pmmn", "property": "surface energy and work function", "of": {"face": "(1 0 0)", "termination": "Ag3Sb, with Ag3Sb at 2.44 Å beneath it as cut"}, "method": {"name": "r²SCAN on a slab", "program": "dft", "known_error": "In our r²SCAN tests, work functions were 0.2 eV too low on average and up to 0.7 (37 faces of 16 crystals), and five elements' mean surface energies within 21% of measurement; compounds' are untested."}, "notes": ["The surface stress is rough: in our test on one face of a metal, it went from 0.8 to 1.9 N/m with the mesh and the thickness.", "The cut breaks 18.8 Ag–Ag (2.94 to 3.01 Å) and 18.8 Ag–Sb (3.00 to 3.05 Å) bonds per nm², for the two new faces together.", "The slab is bare and stoichiometric. A learned potential (PET-OMat) chose its cut and starting positions, from which r²SCAN relaxed it. A reconstruction may have been missed, and no other thickness was tried.", "The values leave out spin–orbit coupling."], "structure": {"origin_choice": 2, "cell": {"a": 4.873, "b": 5.999, "c": 5.326}, "sites": [["Ag", "2a", 0.25, 0.25, 0.1734], ["Ag", "4e", 0.25, 0.0016, 0.6537], ["Sb", "2b", 0.25, 0.75, 0.1713]], "relaxed_in": "r²SCAN", "starting_structure": "a measured one from the Crystallography Open Database", "slab": {"atoms": 24, "thickness_A": 14.6, "surface_cell": {"a": 5.33, "b": 6.0, "gamma": 90.0}}}, "values": {"surface_energy_J_per_m2": 0.55, "work_function_eV": 4.35, "tensile_surface_stress_averaged_over_directions_N_per_m": 1.9, "outer_atoms_move_out_from_slab_middle_A": {"Ag": -0.07, "Sb": 0.09}}, "ground_state": {"method": "r²SCAN", "program": "dft", "energy_above_hull_meV_per_atom": 44, "magnetic_order": "none"}, "run_times": {"this_property": ["The learned potential PET-OMat, first guess at the structure, which DFT may not use (8 atoms): 8 s on 4 vCPUs (Intel Xeon).", "The learned potential PET-OMat, screening and relaxations of candidate slabs, 3 runs (at most 112 atoms): from 26 s (1 face) to 2.9 min (12 faces) on 16 vCPUs (AMD EPYC), summing to 4.8 min.", "r²SCAN relaxation in a fixed cell, 4 runs (cell with vacuum): from 27 s (24 atoms, 56 k-points, 4 steps) to 2.3 min (48 atoms, 32 k-points, 5 steps) on 16 vCPUs (AMD EPYC), summing to 4.1 min.", "r²SCAN single point, 8 runs: from 13 s (8 atoms, 1,452 k-points) to 2.3 min (48 atoms, 72 k-points, cell with vacuum) on 16 vCPUs (AMD EPYC), summing to 5.7 min.", "Together these used 3.9 vCPU-hours.", "These runs were for 4 cuts of its faces together."]}}